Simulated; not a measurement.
{"film": "amorphous InGaZnO₄", "defect": "one added H", "method": "Plane-wave PAW DFT in VASP 6.6.1, with the potentials In_d, Ga_d_GW, Zn, O and H, at 450 eV, in a periodic amorphous cell of about 72 metal atoms, made self-consistent at the one k-point (¼, ¼, ¼). Each run begins with a rough one in PBEsol, which in a charged cell gives a BRMIX warning, as it starts from neutral atoms. Every run is a single point at a structure that r²SCAN relaxed in our DFT code, in a cell that a learned potential had quenched. A defect's structure is a minimum from a search about one site. It needn't be the lowest there, nor its charge the stable one. The cell has one defect for about 100 O, and a uniform background cancels any charge. Its O are matched to the perfect film's by the least movement, which also names any vacant site, and a distance from the defect is from the nearest of that site and its H. r²SCAN and LAK are meta-GGAs, and HSE06 is a screened hybrid. A shift is a core electron's binding energy, as XPS sees it, less its element's mean in the perfect cell. An initial-state shift has no hole, and is that of the depth of r²SCAN's 1s level, for the metals too. A shift with the hole comes from the cost in total energy of taking an electron from one atom's O 1s, In 3d, Ga 2p or Zn 2p shell and out of the cell, while the valence electrons relax, without spin, and the atoms and the other core electrons are held. That cost less the 1s level's depth is set against its mean over eight O, or two atoms of that metal, drawn at random from the perfect cell, and the difference is added to the initial-state shift. A defect's cell is aligned with the perfect one on the levels of the half of the atoms that lie furthest from the defect. The atoms described are any hydroxyl's O, the nearest metal to any H on metal and, where electrons are trapped, the nearby metal or pair of metals whose spheres gain most s electrons in r²SCAN. Beside an H, those must also match the metals that hold the electrons in our DFT code. If that leaves no O or no metal, the most changed one is added, which is that within 4 Å whose 1s level the defect moves most, up or down. In, Ga and Zn count as bonded to O within 2.65, 2.35 and 2.5 Å, and to H within 2.45, 2.2 and 2.25, and H to O within 1.3.", "film's_making": "The film is modelled by 8 cubic, periodic and stoichiometric cells of 168 atoms, with no surface and no hydrogen of their own. A learned potential cooled each from a melt, at 10 K/ps from 1,900 to 700 K, at no pressure. r²SCAN relaxed the cells to zero pressure, though a cube keeps a shear stress of about 1 GPa, and aged them: it put a vacancy (neutral, and +2) or a proton at each O, or a hydride beside each metal atom, relaxed, undid that and relaxed again, and kept any form that was over 0.04 eV lower with no O–O or metal–metal bond. A wider search can still find lower ones. A sputtered or ALD film isn't made so, and its structure may differ.", "known_errors": "An initial-state shift can have the wrong sign beside a defect: in our first 450 or so defects, r²SCAN's hole added 0.4 to 1.0 eV at a hydroxyl, and took 0.3 to 1.0 eV from a metal with trapped electrons, 0.2 ± 0.1 from a hydride's metal and 0.1 ± 0.2 from an O beside a vacancy. Beside a charged defect that was alone, with no free carriers, the shifts would be roughly 0.2 eV higher for each positive charge and lower for each negative one, which can be 100% of them, and that isn't added. The few drawn atoms leave the zero of the shifts with a hole unsure by about 0.04 eV, or 8% of a shift of 0.5 eV. In five defects' cells, a cutoff of 600 eV or four k-points moved r²SCAN's shifts by at most 0.01 eV, or 2% of their mean size. Between gases, such shifts were within about 5% of those of PySCF with all electrons, though each metal had only two or three gases. No larger cell was tried, and no second code has repeated a film.", "lab_check": "Against hydroxyls' measured O 1s shifts in eight crystalline hydroxides and oxyhydroxides, r²SCAN's were 14% (0.16 eV) off on average, mostly too small, which passes our bar of 25%. LAK's and HSE06's were 12% off. In amorphous InGaZnO₄, ZnGa₂O₄ and ZnAl₂O₄, seven separations of O 1s from a metal's line, less the same in that metal's own oxide, were 92% (0.23 eV) off in r²SCAN, which misses that bar, though the sources themselves scatter by 0.1 to 0.3 eV. The shifts of metal–metal bonds in GaSe and InSe had the right sign and were 33% too small, but are too few for a test. No shift at a vacancy or a hydride was checked.", "series": "XPS shifts: added H atoms in amorphous InGaZnO₄", "cell": {"name": "cell 2, site 89", "atoms_with_no_defect": "In24 Ga24 Zn24 O96", "side_Å": 12.93, "film's_density_g/cm³": 5.84}, "charge": "−1", "hydrogen_is": "H on metal", "atoms_within_4_Å_of_the_defect_or_described_below,_by_their_numbers_in_this_cell,_xyz_in_Å": "H 168: 0.00 0.00 0.00; Ga 40: 0.55 0.43 -1.43; Zn 65: -0.29 -1.85 0.74; O 141: -0.33 -0.53 2.46; O 103: -1.12 1.08 -2.12; O 123: 1.38 -1.14 -2.01; O 156: 1.66 -1.94 1.01; O 85: -1.53 2.06 1.05; Ga 30: -2.05 1.83 -0.68; O 89: 2.03 1.54 -1.43; O 110: 1.38 2.34 1.19; O 114: -1.60 -2.49 -0.53; In 19: -0.03 1.60 2.56; Ga 35: 2.83 -1.39 -0.85; In 23: 3.11 1.26 1.52; O 131: -3.56 0.74 -0.69; O 118: 3.74 -0.17 0.19; In 1: 1.65 -1.45 3.14; O 132: -1.69 -2.78 2.11; Ga 47: -1.87 -1.28 3.17; O 165: 2.07 0.70 3.27; Zn 51: -1.38 -2.85 -2.37", "about_this_form": ["A wider search in r²SCAN has since found a lower form at this site and charge.", "This form came from a search for H on metal, which usually isn't the lowest at this charge: in r²SCAN a hydroxyl beside a metal–metal bond is often lower.", "The film doesn't go back once this defect is undone, so its changes include a lasting rearrangement."], "atoms": [{"line": "O 1s of atom 103", "is": "the most changed O within 4 Å", "neighbours_(and_how_many_O_each_metal_has)": "Ga at 1.87 Å (4 O), Ga at 1.92 Å (3 O), In at 2.32 Å (6 O)", "from_the_defect_Å": 2.63, "in_the_perfect_film": "Ga at 1.81 Å (4 O), Ga at 1.84 Å (4 O), In at 2.38 Å (6 O)", "moved_from_there_Å": 0.21, "initial-state_shift_in_r²SCAN_eV": 0.58, "of_which_the_change_from_the_perfect_film_eV": 0.52, "shift_with_the_hole_eV": {"r²SCAN": 0.68, "LAK": 0.72, "HSE06": 0.7}}, {"line": "Ga 2p of atom 40", "is": "the nearest metal to an H on metal", "neighbours": "O at 1.85, 1.87 and 1.92 Å; H at 1.60 Å; nearest metal Ga at 2.97 Å", "from_the_defect_Å": 1.6, "in_the_perfect_film": "O at 1.82, 1.84, 1.84 and 1.87 Å; nearest metal Ga at 3.08 Å", "moved_from_there_Å": 0.67, "initial-state_shift_in_r²SCAN_eV": 0.23, "of_which_the_change_from_the_perfect_film_eV": 0.3, "shift_with_the_hole_eV": {"r²SCAN": 0.02, "LAK": 0.02, "HSE06": 0.02}}], "other_atoms_within_4_Å": {"columns": "the atom (and its neighbours), its distance from the defect in Å, its initial-state shift in r²SCAN, and the change in that from the perfect film, in eV", "rows": ["Zn 65 (4 O and 1 H, was 4 O) 2.01 0.26 0.06", "O 141 (In2GaZn) 2.53 0.10 -0.20", "O 123 (Ga2Zn) 2.69 0.07 -0.02", "O 156 (InGaZn2) 2.75 0.02 0.11", "O 85 (In2Ga) 2.77 0.10 0.27", "Ga 30 (4 O) 2.83 0.51 0.44", "O 89 (Ga2Zn) 2.93 -0.41 -0.19", "O 110 (In2Ga) 2.97 -0.06 -0.06", "O 114 (GaZn2) 3.00 -0.26 0.12", "In 19 (6 O) 3.02 0.05 0.19", "Ga 35 (5 O) 3.26 0.15 0.04", "In 23 (5 O) 3.69 0.10 -0.06", "O 131 (In2GaZn) 3.70 0.86 0.25", "O 118 (In2Ga, was In2GaZn) 3.75 0.41 -0.19", "In 1 (6 O, was 5 O) 3.83 0.46 0.07", "O 132 (Ga2Zn2, was Ga2Zn) 3.88 -0.38 0.43", "Ga 47 (4 O) 3.90 0.04 0.07", "O 165 (In4) 3.94 0.35 -0.06", "Zn 51 (4 O) 3.96 0.10 0.20"]}, "initial-state_shifts_in_r²SCAN_of_the_cell's_96_O": {"mean_change_from_the_perfect_film_of_the_12_within_4_Å_eV": 0.08, "greatest_eV": {"here": 0.86, "at_the_same_sites_in_the_perfect_film": 0.64}, "number_over_+0.8_eV": {"here": 1, "at_the_same_sites_in_the_perfect_film": 0}}, "rough_addition_to_the_shifts_beside_the_defect_if_it_were_alone,_with_no_background_or_free_carriers,_as_a_point_charge_in_the_film's_calculated_static_permittivity_eV": -0.2, "mean_seconds_for_one_hole_on_16_vCPUs,_with_the_last_two_starting_from_r²SCAN's_orbitals": {"the start in PBEsol": 616, "r²SCAN": 659, "LAK": 693, "HSE06": 3442}, "run_times": ["r²SCAN ground state, with core levels and field gradients, in VASP, 2 runs (168 to 169 atoms): 774 to 1,333 s each on 16 vCPUs (AMD EPYC).", "single points with a core hole in r²SCAN, then LAK, then HSE06, in VASP, 2 runs (169 atoms): 4,280 to 6,543 s each on 16 vCPUs (AMD EPYC).", "LAK ground state, with core levels and field gradients, in VASP (169 atoms): 881 s on 16 vCPUs (Intel Xeon).", "HSE06 ground state, with core levels and field gradients, in VASP (169 atoms): 5,368 s on 16 vCPUs (AMD EPYC)."]}